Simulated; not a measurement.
{"formula": "Cs2AgAuCl6", "space_group": "I4/mmm", "property": "orbital make-up of the electronic states", "method": {"name": "r²SCAN+rVV10, with Löwdin's projections of the states", "program": "our DFT code", "known_error": "In our tests on 61 crystals, our DFT code and VASP agreed within 0.05 eV on a centre and 1 point on a share nine times in ten, but another choice of orbitals often changes a share by 10 to 60% of itself, and typically moves a centre by 0.1 eV, or by 0.3 for an early metal's d and 0.7 for a metal's p."}, "notes": ["Our DFT code projects the states on free atoms' orbitals, made orthogonal by Löwdin's method, and our own script averages over energy, so counts and shares are approximate.", "A shell's centre is the mean energy of the middle 80% of its filled states, over all its element's atoms, and its marks are the means around their 10% and 90% points. Its count includes its share of the bonds, so a formally empty shell has one too.", "Energies are from the valence-band top, and states are counted down to −12 eV, or −17 for Cs 5p and Cl 3p. A shell may have gaps between its marks, so its centre is a mean and needn't be a level. Weight in a distant band can pull a mark far out, and the centre too.", "The shares of the highest filled and the lowest empty state are means over any states that are degenerate with them. Those within 0.3 eV can differ, since a flatter band nearby can outweigh that state.", "The rest of the states lies in shells that aren't named, such as most elements' outer s, or in no orbital, as between the atoms. Most metals' empty p shells aren't projected on, so their neighbours' counts and shares take in part of that weight.", "The empty d shell of Cs isn't projected on, so the other atoms' shares take in part of that weight.", "These states are calculated without spin–orbit coupling, which would split Au 5d and Cs 5p.", "The remaining notes are on the crystal's structure and ground state.", "r²SCAN+rVV10 puts Cu's and Ag's filled d levels too high, so such a compound's gap is typically 1 to 2 eV too narrow, and can close."], "caution": "The crystal's structure or ground state is in some doubt; see the notes after the results.", "values": {"filled_shells": {"Cs 5p": {"electrons_per_atom": 6.0, "centre_eV": -7.12, "lower_mark_eV": -7.2, "upper_mark_eV": -6.8}, "Ag 4d": {"electrons_per_atom": 9.7, "centre_eV": -3.04, "lower_mark_eV": -4.5, "upper_mark_eV": -1.3}, "Au 5d": {"electrons_per_atom": 9.1, "centre_eV": -4.17, "lower_mark_eV": -6.2, "upper_mark_eV": -1.7}, "Cl 3p": {"electrons_per_atom": 5.5, "centre_eV": -2.65, "lower_mark_eV": -5.3, "upper_mark_eV": -1.4}}, "shares_within_0.3_eV_of_the_valence_band_top_percent": {"Cl 3p": 50, "Ag 4d": 29, "Au 5d": 8, "the rest": 13}, "shares_within_0.3_eV_of_the_conduction_band_bottom_percent": {"Cl 3p": 59, "Au 5d": 30, "Ag 4d": 6, "the rest": 5}, "shares_of_the_highest_filled_state_percent": {"Cl 3p": 51, "Ag 4d": 30, "Au 5d": 7, "the rest": 13}, "shares_of_the_lowest_empty_state_percent": {"Cl 3p": 60, "Au 5d": 35, "the rest": 6}}, "structure": {"cell": {"a": 7.199, "c": 10.977}, "sites": [["Cs", "4d", 0, 0.5, 0.25], ["Ag", "2a", 0, 0, 0], ["Au", "2b", 0, 0, 0.5], ["Cl", "4e", 0, 0, 0.2188], ["Cl", "8h", 0.2698, 0.2698, 0]], "relaxed_in": "r²SCAN+rVV10", "starting_structure": "a measured one from the Crystallography Open Database"}, "ground_state": {"method": "r²SCAN+rVV10", "program": "our DFT code", "energy_above_hull_meV_per_atom": 0, "magnetic_order": "none"}, "notes_on_the_results": {"notes": ["The highest energy at which Cs 5p holds most of the states is −6.99 eV, and the next band begins 0.35 eV above that.", "The remaining notes are on the crystal's structure and ground state.", "Its volume ends 5% smaller than in the measured structure from which it began, which is beyond the usual error.", "Learned potentials relaxed some other structures of this formula and put them higher, and DFT didn't calculate them, so one may still be lower."]}, "run_times": {"this_property": ["Our DFT code, r²SCAN+rVV10 single point with density of states (10 atoms, 6×6×6 k-mesh, 10×10×10 k-mesh for the density of states): 19 s on 16 vCPUs (AMD EPYC)."]}}